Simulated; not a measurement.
{"formula": "CuZn2InS4", "space_group": "I-42m", "property": "Bader charges", "method": {"name": "r²SCAN, with Bader's analysis of the density", "program": "our DFT code", "known_error": "In our tests on over 100 crystals, our DFT code's and VASP's mean charges of an element differed by 0.01 e in the median, and by about 0.3 e at most, in perchlorates, where our DFT code's match a calculation with all the electrons."}, "notes": ["A Bader charge is not an oxidation state: in a salt it's usually smaller, and in an alloy it also counts how the atoms share the space.", "Our own script averages the atoms' charges, and gives any maximum of the density on a bond between two like atoms of a non-metal or metalloid to those atoms.", "The remaining notes are on the crystal's structure and ground state.", "r²SCAN puts Cu's and Ag's filled d levels too high, so such a compound's gap is typically 0.6 to 1.1 eV too narrow, and can close."], "structure": {"cell": {"a": 5.453, "c": 10.956}, "sites": [["Cu", "2a", 0, 0, 0], ["Zn", "4d", 0, 0.5, 0.25], ["In", "2b", 0, 0, 0.5], ["S", "8i", 0.2362, 0.2362, 0.1286]], "relaxed_in": "r²SCAN", "starting_structure": "a calculated one from the Materials Project"}, "values": {"mean_charges_e": {"Cu": 0.53, "Zn": 0.95, "In": 1.33, "S": -0.94}, "mean_basin_volumes_Å3": {"Cu": 14.1, "Zn": 13.3, "In": 18.4, "S": 26.0}}, "ground_state": {"method": "r²SCAN", "program": "our DFT code", "energy_above_hull_meV_per_atom": 5, "magnetic_order": "none"}, "run_times": {"this_property": ["Our DFT code, r²SCAN single point with Bader charges (8 atoms, 245 k-points): 7 s on 4 vCPUs (AMD EPYC)."]}}